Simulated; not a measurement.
{"formula": "Ti3Al5", "space_group": "P4/mmm", "property": "magnetic moments under pressure", "method": {"name": "r²SCAN, from cells of slightly less and more volume with the shape and atoms relaxed, at 0 K", "program": "dft", "known_error": "In our tests of r²SCAN on three strongly magnetic metals, the net moment's fall with pressure was within 12% of the measured one in two of them, but three times too small in YFe₂, and in 29 crystals whose d ln m/d ln V was 1 or more, another meta-GGA found no magnetic order in half, and typically differed by a factor of two in the rest."}, "caution": "Some of these results are doubtful; see the notes after them.", "values": {"log_moment_slope_with_log_volume": 5.02, "hydrostatic_bulk_modulus_GPa": 116}, "structure": {"cell": {"a": 3.9, "c": 8.324}, "sites": [["Ti", "1a", 0, 0, 0], ["Ti", "1b", 0, 0, 0.5], ["Ti", "1c", 0.5, 0.5, 0], ["Al", "1d", 0.5, 0.5, 0.5], ["Al", "4i", 0, 0.5, 0.2489]], "relaxed_in": "r²SCAN", "starting_structure": "a calculated one from the Alexandria database"}, "ground_state": {"method": "r²SCAN", "program": "dft", "energy_above_hull_meV_per_atom": 31, "magnetic_order": "antiferromagnetic"}, "notes_on_the_results": {"notes": ["With 2% less and more volume (steps of 0.02 in ln V), and the shape and atoms relaxed, in the same magnetic order, the pressure changes by +2.42 and −2.23 GPa, which is a bulk modulus of 116 GPa. Each 1% of volume changes a by 0.33% and c by 0.33%.", "The integral of the spin density's size, which is 0.10 μB per atom, changes by −9.59% when squeezed and by +10.51% when stretched, so d ln m/d ln V is 5.02.", "Its elastic constants didn't settle whether the structure is mechanically stable, and these results are for it with its symmetry kept.", "The remaining notes are on the crystal's structure and ground state.", "Another structure of this formula, one from Alexandria in space group I4/mmm, lies 23 meV per atom below the crystal.", "DFT often gives a metal weak moments that the real one lacks, so this one's may not be real."]}, "run_times": {"this_property": ["r²SCAN relaxation in a fixed cell, 7 runs (16 atoms, 392 k-points, spin-polarised): from 21 s (1 step) to 50 s (3 steps) on 16 vCPUs (Intel Xeon), summing to 4.2 min."]}}